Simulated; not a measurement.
{"formula": "La2IBr2", "space_group": "C2/m", "property": "relaxed structure and formation energy", "method": {"name": "r²SCAN+rVV10", "program": "dft", "known_error": "On compounds with a large volume per atom in our tests, it missed measured formation enthalpies by 0.06 eV per atom and volumes by 1.7% on average. Its competing phases and elements may have used any of our builds. Put on one zero, their energies agreed within 0.13 meV per atom in nine of ten, but about one magnetic run in fifty ended in another state."}, "notes": ["The values with spin–orbit coupling rest on a further run, with no atom moved and the spins started along c. All the others leave it out.", "The hull is built from a list of measured and predicted phases of these elements, in the same method. Most of those were relaxed by a learned potential and then loosely by DFT, which in a few left the potential's cell as it was.", "The states at the Fermi level are averaged over about 0.1 eV.", "A label such as La1 counts that element's sites, in the structure's order.", "Our list of phases has no other structure of this formula, so none was compared.", "Without a U, r²SCAN+rVV10 can turn an insulating oxide or halide with moments into a metal.", "r²SCAN+rVV10 can give a metal moments that are too large, or that the real one lacks, and can choose the wrong order."], "caution": "Some of these results are doubtful; see the notes after them.", "structure": {"cell": {"a": 13.483, "b": 5.982, "c": 8.666, "beta": 108.41}, "sites": [["La", "4i", 0.0059, 0, 0.286], ["La", "4i", 0.3531, 0, 0.4298], ["I", "4i", 0.1702, 0, 0.0785], ["Br", "4i", 0.1895, 0, 0.6118], ["Br", "4i", 0.4996, 0, 0.2185]], "relaxed_in": "r²SCAN+rVV10", "before_relaxation": {"source": "a calculated one from the Alexandria database", "space_group": "C2/m", "cell": {"a": 13.434, "b": 6.025, "c": 8.874, "beta": 108.9}, "sites": [["La", "4i", 0.0081, 0, 0.2889], ["La", "4i", 0.3468, 0, 0.4291], ["I", "4i", 0.1666, 0, 0.0782], ["Br", "4i", 0.1879, 0, 0.6141], ["Br", "4i", 0.4979, 0, 0.2289]]}}, "values": {"formation_energy_eV_per_atom": -1.721, "energy_above_hull_meV_per_atom": 43, "cohesive_energy_eV_per_atom": 4.3, "band_gap_eV": 0.0, "states_at_fermi_level_per_eV_per_atom": 0.42, "unenhanced_sommerfeld_coefficient_mJ_per_K2_per_mol_of_atoms": 0.99, "density_g_per_cm3": 5.65, "volume_Å3_per_atom": 33.16, "magnetic_order": "ferromagnetic", "kind_of_order_is_decided_in_this_method": false, "net_moment_μB_per_formula_unit": 0.13, "formation_energy_with_spin_orbit_eV_per_atom": -1.714, "band_gap_with_spin_orbit_eV": 0.0, "dimensions_of_bonding": 3, "is_polar": false, "nearest_neighbours_Å": {"La–Br": 3.03, "La–I": 3.26}, "neighbours": {"La1": "4 Br (1 at 3.03, 2 at 3.04 and 1 at 3.11 Å), 2 I at 3.26 and 3.30 Å and 5 La (1 at 3.76, 2 at 3.96 and 2 at 4.05 Å) [LaBr₄I₂ octahedron, angles 81 to 105°]", "La2": "5 Br (2 at 3.05, 1 at 3.07 and 2 at 3.09 Å), 1 I at 3.26 Å and 5 La (1 at 3.76, 2 at 3.96 and 2 at 4.05 Å) [LaBr₅I octahedron, angles 80 to 105°]", "I": "3 La (2 at 3.26 and 1 at 3.30 Å)", "Br1": "5 La at 3.03 to 3.11 Å", "Br2": "4 La (2 at 3.04, 1 at 3.07 and 1 at 3.09 Å)"}, "lowest_mixture_of_other_formulas": [{"formula": "La2Br5", "space_group": "P2_1/m", "share_of_atoms": 0.467, "formation_energy_eV_per_atom": -2.213, "structure_is_from": "the Materials Project"}, {"formula": "LaI", "space_group": "P6_3/mmc", "share_of_atoms": 0.4, "formation_energy_eV_per_atom": -1.293, "structure_is_from": "the Materials Project"}, {"formula": "LaBr", "space_group": "P6_3/mmc", "share_of_atoms": 0.133, "formation_energy_eV_per_atom": -1.605, "structure_is_by_analogy": true}], "energy_above_that_mixture_meV_per_atom": 43}, "notes_on_the_results": {"notes": ["DFT reaches this structure both by itself and after a learned potential has taken the relaxation's first steps. No distortion of lower symmetry was looked for, except any that an order of spins or orbitals brings, so the crystal may be unstable against one.", "Through its 2 I and 4 Br, La1 shares edges with 7 La, and corners with 4 La (La–Br/I–La 159 to 177°). Through its 1 I and 5 Br, La2 shares edges with 8 La, and corners with 4 La (La–Br/I–La 158 to 177°).", "The formation energy is relative to double hcp La, solid I₂ and solid Br₂.", "The magnetic order is undecided, since the lowest states are too close to rank with confidence.", "Its states at the Fermi level have no value with spin–orbit coupling, since the ground state and the further runs with it and without it don't all have the same net moment, which may or may not be the coupling's doing."]}, "run_times": {"relaxation_and_ground_state": ["The learned potential PET-MAD, first guess at the structure, which DFT may not use (10 atoms): 11 s on 4 vCPUs (Intel Xeon).", "r²SCAN+rVV10 single point, 3 runs (10 atoms): from 17 s (72 k-points, light settings) to 65 s (30 k-points, spin-polarised) on 4 vCPUs (Intel Xeon), summing to 2.2 min.", "r²SCAN+rVV10 single point, 12 runs: from 5 s (10 atoms, 72 k-points, spin-polarised, light settings) to 56 s (10 atoms, 288 k-points, spin-polarised) on 16 vCPUs, summing to 3.8 min.", "r²SCAN+rVV10 relaxation, 3 runs (10 atoms): from 16 s (50 k-points, 6 steps) to 70 s (120 k-points, spin-polarised, 8 steps) on 16 vCPUs (Intel Xeon), summing to 1.8 min.", "r²SCAN+rVV10 single point with band energies (10 atoms, 288 k-points, bands at 199 k-points, spin-polarised): 1.8 min on 16 vCPUs (Intel Xeon).", "r²SCAN+rVV10 single point with density of states (10 atoms, 75 k-points, 600-point k-mesh for the density of states, spin-polarised): 29 s on 16 vCPUs (Intel Xeon).", "r²SCAN+rVV10+SOC single point with density of states (10 atoms, 75 k-points, 600-point k-mesh for the density of states): 73 s on 16 vCPUs (Intel Xeon).", "Together these used 2.6 vCPU-hours."]}}